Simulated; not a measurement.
{"formula": "Ni5Ir", "space_group": "Cm", "property": "plasma frequency and Fermi velocity", "method": {"name": "r²SCAN", "program": "The DFT code and BoltzTraP2 26.3.1", "known_error": "In our tests on 28 metals, its plasma frequencies missed the measured ones by 13% in the median and were mostly too high, most of all in the magnets Fe and FeSn, at 1.7 and 2.6 times the measured."}, "notes": ["BoltzTraP2 interpolated the bands from 845 irreducible k-points. The sums over the Fermi surface are at 300 K, without spin–orbit coupling. The plasma frequency is Drude's, unscreened. All electrons are taken to have one mean free path λ, which isn't calculated. Correlations that make electrons heavier are left out.", "These are the figures of the magnetic order that is given, and can change much with that order.", "The remaining notes are on the crystal's structure and ground state.", "r²SCAN can give a metal moments that are too large, or that the real one lacks, and can choose the wrong order."], "values": {"plasma_frequency_eV": 4.57, "rms_fermi_velocity_1e5_m_per_s": 2.6, "resistivity_times_mean_free_path_1e-16_ohm_m2": 7.7, "lowest_plasma_frequency_eV": 3.44, "highest_plasma_frequency_eV": 5.71, "resistivity_times_mean_free_path_along_best_axis_1e-16_ohm_m2": 5.03, "resistivity_times_mean_free_path_along_worst_axis_1e-16_ohm_m2": 11.8, "spin_polarisation_of_current_percent": 31}, "structure": {"cell": {"a": 9.267, "b": 2.555, "c": 5.956, "beta": 105.7}, "sites": [["Ni", "2a", 0, 0, 0], ["Ni", "2a", 0.0529, 0, 0.5992], ["Ni", "2a", 0.3348, 0, 0.6564], ["Ni", "2a", 0.3907, 0, 0.2777], ["Ni", "2a", 0.6661, 0, 0.3326], ["Ir", "2a", 0.7205, 0, 0.9362]], "relaxed_in": "r²SCAN", "starting_structure": "a calculated one from the Alexandria database"}, "ground_state": {"method": "r²SCAN", "program": "dft", "energy_above_hull_meV_per_atom": 57, "magnetic_order": "ferromagnetic"}, "notes_on_the_results": {"notes": ["The plasma frequency is 5.71 eV along b, 4.29 at 24° from the normal to the ab plane and 3.44 at 4° from [10−1], with a root mean square of 4.57.", "The resistivity times λ is 5.03 × 10⁻¹⁶ Ω m² along b, 9.46 at 22° from the normal to the ab plane and 11.8 at 6° from [10−1], with a harmonic mean of 7.70.", "The mean plasma frequency is 3.70 eV for the majority spin and 2.69 eV for the minority spin, which add in squares. In these sums the two spins have 0.25 and 1.09 states per eV and atom, with root-mean-square velocities of 4.90 and 1.69 × 10⁵ m/s. With one relaxation time, the current's spin polarisation is 31%, in favour of the majority spin.", "The remaining notes are on the crystal's structure and ground state.", "Another structure of this formula, one from Alexandria in space group C2/m, lies 42 meV per atom below the crystal."]}, "run_times": {"this_property": ["r²SCAN single point with band energies, 4 runs (6 atoms, 1,536 k-points, spin-polarised): from 37 s (bands at 423 k-points) to 2.1 min (bands at 320 k-points) on 16 vCPUs, summing to 4.5 min.", "BoltzTraP2, band interpolation and Boltzmann transport, 2 runs (6 atoms, 18 bands): 19 s (300 irreducible k-points) and 26 s (845 irreducible k-points) on 4 vCPUs.", "Together these used 76 vCPU-minutes."]}}